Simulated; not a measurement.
{"formula": "K2Zr(IO3)6", "space_group": "R-3", "property": "electric field gradients and quadrupole couplings", "method": {"name": "r²SCAN", "program": "dft", "known_error": "In our tests on 74 crystals, 83 quadrupole couplings of various elements lay typically 10% from the measured ones, and within 25% four times in five, though small ones can be far off."}, "notes": ["The gradients are for atoms at rest. Vzz is the tensor's principal value of largest size. A coupling is the size of eQVzz/h, for the isotope's tabulated quadrupole moment Q (Stone, IAEA, INDC(NDS)-0833, 2021). A site's number counts its element's sites in the structure's order.", "Spin–orbit coupling is left out, which can move the gradients at and beside I. In our tests it moved some heavy elements' by next to nothing, and Bi's in Bi₂Se₃ by over half.", "The remaining notes are on the crystal's structure and ground state.", "The gap in r²SCAN is typically 20 to 30% too narrow, by our tests."], "structure": {"cell": {"a": 11.453, "c": 11.488}, "sites": [["K", "6c", 0, 0, 0.3277], ["Zr", "3a", 0, 0, 0], ["I", "18f", 0.0094, 0.3936, 0.7814], ["O", "18f", 0.0498, 0.5772, 0.3555], ["O", "18f", 0.0538, 0.1625, 0.1115], ["O", "18f", 0.0738, 0.552, 0.1166]], "relaxed_in": "r²SCAN", "starting_structure": "a calculated one from the Materials Cloud three-dimensional crystals database, as copied in the data set Massive Atomic Diversity"}, "values": {"sites": {"K": {"Vzz_1e21_V_per_m2": 1.43, "asymmetry": 0.0, "isotope": "39K", "quadrupole_coupling_size_MHz": 2.09, "highest_NQR_line_MHz": 1.05}, "Zr": {"Vzz_1e21_V_per_m2": -0.92, "asymmetry": 0.0, "isotope": "91Zr", "quadrupole_coupling_size_MHz": 3.92, "highest_NQR_line_MHz": 1.18}, "I": {"Vzz_1e21_V_per_m2": -58.1, "asymmetry": 0.39, "Vzz_axis": "at 55° to its shortest bond (to O)", "isotope": "127I", "quadrupole_coupling_size_MHz": 967, "highest_NQR_line_MHz": 282}, "O1": {"Vzz_1e21_V_per_m2": 14.4, "asymmetry": 0.15, "isotope": "17O", "quadrupole_coupling_size_MHz": 8.93, "highest_NQR_line_MHz": 2.67}, "O2": {"Vzz_1e21_V_per_m2": 12.5, "asymmetry": 0.08, "isotope": "17O", "quadrupole_coupling_size_MHz": 7.76, "highest_NQR_line_MHz": 2.32}, "O3": {"Vzz_1e21_V_per_m2": 15.4, "asymmetry": 0.21, "isotope": "17O", "quadrupole_coupling_size_MHz": 9.56, "highest_NQR_line_MHz": 2.84}}}, "ground_state": {"method": "r²SCAN", "program": "dft", "energy_above_hull_meV_per_atom": 0, "magnetic_order": "none"}, "notes_on_the_results": {"notes": ["By Löwdin's projections, I's p orbital along the axis of Vzz holds 1.16 electrons, and the two across it 0.84 each on average. These counts move charge from anions to cations, so they compare only between sites with like neighbours, and to about 0.03 electron. In our tests such counts followed large changes of a gradient, but not always those of about 10%."]}, "run_times": {"this_property": ["r²SCAN single point with electric field gradients (27 atoms, 100 k-points): 13 s on 16 vCPUs (AMD EPYC).", "r²SCAN single point (27 atoms, 100 k-points): 17 s on 16 vCPUs (AMD EPYC).", "Together these used 8.0 vCPU-minutes."]}}